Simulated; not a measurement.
{"formula": "Cs2Ni2PaS4", "space_group": "C2/m", "property": "a calculation that gave no result", "of": {"calculation": "a fit to the energies of spin orders", "settings": {"transition": "Néel"}}, "method": {"name": "a fit to the energies of spin orders, for the crystal as relaxed in r²SCAN", "program": "The DFT code for the ground state"}, "notes": ["The remaining notes are on the crystal's structure and ground state.", "Few compounds of Pa have been made, so a missing competing phase is likelier than usual.", "r²SCAN's large moments can open a gap in a chalcogenide or pnictide of Fe, Co or Ni that is really a metal, as FeSe is, though a real gap may also be over twice as wide.", "r²SCAN can choose the wrong magnetic order, or give one to a crystal that really has none."], "caution": "Some of these results are doubtful; see the notes after them.", "structure": {"cell": {"a": 14.068, "b": 3.905, "c": 8.236, "beta": 107.95}, "sites": [["Cs", "4i", 0.1426, 0, 0.5638], ["Ni", "4i", 0.3203, 0, 0.0135], ["Pa", "2a", 0, 0, 0], ["S", "4i", 0.1964, 0, 0.1413], ["S", "4i", 0.4758, 0, 0.2144]], "relaxed_in": "r²SCAN", "starting_structure": "a calculated one from the Alexandria database"}, "ground_state": {"method": "r²SCAN", "program": "dft", "energy_above_hull_meV_per_atom": 22, "magnetic_order": "antiferromagnetic"}, "notes_on_the_results": {"notes": ["Those differ slightly, which adds to the error of any difference between the runs, and can by itself fail a check.", "The calculation in r²SCAN gave no ordering temperature. The couplings were to be fitted to the energies of collinear orders. 15 runs were made, in cells of up to 18 atoms, of which 10 are left out, for moments that changed their sizes or directions. The k-meshes have 48 to 54 points. The order's distortion, which is averaged out of the structure, is left out of these runs too. It lowers the calculated order, so the model can understate that order's stability and its ordering temperature. That leaves too few to fix the couplings, so there are no values. Spins that turn over or change size with their order don't follow a Heisenberg model.", "The remaining notes are on the crystal's structure and ground state.", "In its magnetic order, a distortion shifts atoms by up to 0.02 Å, which is averaged out in the structure that is given."]}, "run_times": {"this_calculation": ["r²SCAN single point, 13 runs (18 atoms, spin-polarised): from 14 s (48 k-points) to 36 s (54 k-points) on 16 vCPUs, summing to 4.3 min.", "r²SCAN single point, 3 runs (9 atoms, 96 k-points, spin-polarised): 12 to 70 s each on 4 vCPUs, summing to 1.7 min.", "r²SCAN single point (18 atoms, 54 k-points, spin-polarised): 25 s on 16 vCPUs (Intel Xeon).", "Together these used 82 vCPU-minutes."]}}